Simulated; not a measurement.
{"formula": "LiSiON", "space_group": "Pca2_1", "property": "second-order optical susceptibility", "method": {"name": "r²SCAN perturbation theory to third order, for the electrons at low frequency with the ions held", "program": "The DFT code for the response for the crystal's structure, with our own scripts for the figures over directions", "known_error": "In our tests on 17 crystals with gaps over 1.5 eV in r²SCAN, a main entry was typically 15% from the one measured with infrared light and at worst 3 times it, in NaNO₂, and small entries were far rougher."}, "notes": ["The response has local fields but no excitons, and keeps r²SCAN's own gap, which is about 6.2 eV on its k-mesh, though a mesh can miss the band edges.", "d is half of χ⁽²⁾, in Voigt's notation with x, y and z along a, b and c. Symmetry, and Kleinman's at low frequency, gives the entries that aren't listed, and all change sign in the inverted crystal.", "A powder's d is Kurtz and Perry's root mean square over orientations, which ignores phase matching. The largest d is a size, without its sign.", "Miller's ratio is the powder's d over the cube of the mean linear susceptibility.", "The remaining notes are on the crystal's structure and ground state.", "The gap in r²SCAN is typically 20 to 30% too narrow, by our tests."], "values": {"powder_d_pm_per_V": 0.33, "largest_d_with_pump_and_harmonic_polarised_alike_pm_per_V": 0.4, "light_polarised_for_that_d": "at θ = 48° from z and φ = 90° from x", "d_pm_per_V": {"d32": 0.3, "d31": 0.29, "d33": 0.23}, "refractive_indices_for_light_polarised": {"along a": 1.806, "along b": 1.718, "along c": 1.836}, "miller_ratio_pm_per_V": 0.031}, "structure": {"cell": {"a": 5.186, "b": 6.348, "c": 4.747}, "sites": [["Li", "4a", 0.0979, 0.1132, 0], ["Si", "4a", 0.0809, 0.6207, 0.0132], ["O", "4a", 0.0397, 0.1555, 0.5942], ["N", "4a", 0.1088, 0.5855, 0.6493]], "relaxed_in": "r²SCAN", "starting_structure": "a calculated one from the Materials Project"}, "ground_state": {"method": "r²SCAN", "program": "dft", "energy_above_hull_meV_per_atom": 0, "magnetic_order": "none"}, "notes_on_the_results": {"notes": ["The structure was relaxed with older ones."]}, "run_times": {"this_property": ["r²SCAN DFPT Raman tensors and χ⁽²⁾ with their ground state (16 atoms, 36 k-points, further k-points of its own for the field's response): 44 s on 16 vCPUs (Intel Xeon)."]}}